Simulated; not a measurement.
{"formula": "CoFe2O4", "space_group": "Imma", "property": "the elastic constants, and the bulk, shear and Young's moduli", "method": {"name": "small strains, starting from the crystal as relaxed in BEEF-vdW", "program": "VASP 6.6.1", "run_in": "BEEF-vdW", "as_run": ["VASP strained the relaxed crystal, in BEEF-vdW."], "by_quantity": ["elastic constant C₁₁, elastic constant C₁₂, elastic constant C₁₃, elastic constant C₃₃, elastic constant C₄₄, elastic constant C₆₆: BEEF-vdW; in the model cell's axes, which needn't be the real crystal's"], "in_general": "The cell is strained slightly along each independent direction, its atoms are relaxed, and the elastic constants are read from the stresses, in the ground state's own method and magnetic order. The moduli are Hill's means for a dense polycrystal at 0 K. They say how a perfect crystal gives at first, and nothing of when it yields or breaks. Our DFT code, VASP or ABINIT gives the forces and stresses, and our own scripts fit the constants to them. Outside our DFT code they also relax the atoms, and they correct VASP's stress for its cutoff.", "caveats": ["The ground state's runs didn't search the filling of the open d or f shell, so a state of lower energy, perhaps with a gap, may have been missed.", "The real crystal is a cubic spinel that is mostly inverse, with Co and Fe mixed on the octahedral sites. This is an ordered model of the wholly inverse one, in Imma, whose a and b axes lie at 45° to the cube's."]}, "notes": ["VASP strained the relaxed crystal, in BEEF-vdW."], "structure": {"cell": {"a": 5.982, "b": 5.885, "c": 8.463}, "sites": [["Co", "4a", 0, 0, 0], ["Fe", "4c", 0.25, 0.25, 0.25], ["Fe", "4e", 0, 0.25, 0.622], ["O", "8h", 0, 0.0113, 0.2483], ["O", "8i", 0.2416, 0.25, 0.0065]], "relaxed_in": "BEEF-vdW", "starting_structure": "a guess, made by putting its elements into the structure of NiFe2O4 from the Materials Project"}, "values": {"bulk_modulus_in_GPa": 165, "shear_modulus_in_GPa": 57, "Young's_modulus_in_GPa": 154}, "notes_on_the_results": {"notes": ["Elastic constants in GPa (atoms relaxed under strains of about 2%, x along a and y in the plane of a and b): C₁₁ = 266, C₁₂ = 106, C₁₃ = 130, C₂₂ = 259, C₂₃ = 135, C₃₃ = 220, C₄₄ = 59.8, C₅₅ = 64.4, C₆₆ = 43.5.", "A polycrystal, by Hill's mean: bulk modulus 165 GPa, shear modulus 57.1 GPa, Young's modulus 154 GPa, Poisson's ratio 0.34."]}, "run_times": {"this_calculation": ["The learned potential PET-OMat, finite-difference Hessian to precondition DFT's relaxation, 7 runs (14 atoms): 10 to 13 s each on 4 vCPUs (AMD EPYC), summing to 82 s.", "VASP, BEEF-vdW relaxation in a fixed cell for the elastic constants, 7 runs (14 atoms, 10×10×10 k-mesh, spin-polarised): from 31 min (3 steps) to 5.2 h (4 steps) on 16 vCPUs, summing to 16 h.", "Together these used 260 vCPU-hours."]}}